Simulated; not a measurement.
{"formula": "Pb2Te3", "space_group": "C2/c", "property": "band gap under pressure", "method": {"name": "r²SCAN+rVV10, from cells of slightly less and more volume with the shape and atoms relaxed, at 0 K", "program": "dft", "known_error": "In our tests of r²SCAN on nine mostly stiff crystals without moments, the gap's dE/d ln V was on average 1.0 eV from the measured one and its dE/dP 7 meV per GPa, though a soft crystal's error per GPa can be many times that."}, "notes": ["The remaining notes are on the crystal's structure and ground state.", "The ground state's two gaps alone don't show whether spin–orbit coupling has inverted the bands.", "Without spin–orbit coupling, the gap in r²SCAN+rVV10 of a compound of Pb, Bi or Po can be far wider than the real one, as it is in PbTe and Bi₂Te₃.", "With spin–orbit coupling a gap in r²SCAN+rVV10 is usually too narrow, unless the bands are inverted, so it needn't be nearer the real one than the gap without."], "caution": "Some of these results are doubtful; see the notes after them.", "values": {"gap_slope_with_pressure_meV_per_GPa": -85.1, "gap_slope_with_log_volume_eV": 2.57, "least_direct_gap_slope_with_log_volume_eV": 2.01, "hydrostatic_bulk_modulus_GPa": 30.2}, "structure": {"cell": {"a": 10.851, "b": 6.929, "c": 9.531, "beta": 108.24}, "sites": [["Pb", "8f", 0.1175, 0.1962, 0.1204], ["Te", "4e", 0, 0.8515, 0.25], ["Te", "8f", 0.166, 0.4003, 0.4332]], "relaxed_in": "r²SCAN+rVV10", "starting_structure": "a calculated one from the Alexandria database"}, "ground_state": {"method": "r²SCAN+rVV10", "program": "dft", "energy_above_hull_meV_per_atom": 78, "band_gap_eV": 0.59, "band_gap_with_spin_orbit_eV": 0.26, "magnetic_order": "none"}, "notes_on_the_results": {"notes": ["With 2% less and more volume (steps of 0.02 in ln V), and the shape and atoms relaxed, the pressure changes by +0.63 and −0.58 GPa, which is a bulk modulus of 30.2 GPa. Each 1% of volume changes a by 0.47%, b by 0.12% and c by 0.32%, and the angles too.", "The r²SCAN+rVV10 gap changes by −50 meV when squeezed and by +52 meV when stretched, so dE/d ln V is 2.57 eV and dE/dP is −85.1 meV per GPa.", "The least direct gap changes by −38 meV when squeezed and by +43 meV when stretched, so its dE/d ln V is 2.01 eV and its dE/dP is −66.5 meV per GPa.", "Spin–orbit coupling more than halves the gap in r²SCAN+rVV10, so these values, which leave it out, may be far off."]}, "run_times": {"this_property": ["r²SCAN+rVV10 relaxation in a fixed cell, 9 runs (10 atoms, 120 k-points): from 9 s (1 step) to 34 s (6 steps) on 16 vCPUs (AMD EPYC), summing to 3.3 min.", "r²SCAN+rVV10 single point with band energies, 3 runs (10 atoms, bands at 60 k-points): from 8 s (72 k-points) to 11 s (75 k-points) on 16 vCPUs (AMD EPYC), summing to 29 s.", "Together these used 61 vCPU-minutes."]}}